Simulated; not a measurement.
{"formula": "Ta5Nb4Mo", "space_group": "P4/mmm", "property": "Bader charges", "method": {"name": "r²SCAN, with Bader's analysis of the density", "program": "our DFT code", "known_error": "In our tests on over 100 crystals, our DFT code's and VASP's mean charges of an element differed by 0.01 e in the median, and by about 0.3 e at most, in perchlorates, where our DFT code's match a calculation with all the electrons."}, "notes": ["Sites are numbered by element in the order of the structure's list, and are given only where an element's atoms differ by 0.05 e or more.", "A Bader charge is not an oxidation state: in a salt it's usually smaller, and in an alloy it also counts how the atoms share the space.", "Our own script averages the atoms' charges, and gives any maximum of the density on a bond between two like atoms of a non-metal or metalloid to those atoms.", "Electrons between the atoms, as in an electride, count as an atom's unless the density has a maximum there.", "The values leave out spin–orbit coupling."], "values": {"mean_charges_e": {"Ta": 0.04, "Nb": 0.11, "Mo": -0.6}, "charges_of_unlike_sites_e": {"Ta1": -0.1, "Ta2": -0.11, "Ta3": 0.25}, "mean_basin_volumes_Å3": {"Ta": 18.1, "Nb": 17.1, "Mo": 18.3}}, "structure": {"cell": {"a": 3.279, "c": 16.509}, "sites": [["Ta", "1a", 0, 0, 0], ["Ta", "2g", 0, 0, 0.2021], ["Ta", "2g", 0, 0, 0.4054], ["Nb", "2h", 0.5, 0.5, 0.1011], ["Nb", "2h", 0.5, 0.5, 0.3021], ["Mo", "1d", 0.5, 0.5, 0.5]], "relaxed_in": "r²SCAN", "starting_structure": "a calculated one from the Alexandria database"}, "ground_state": {"method": "r²SCAN", "program": "our DFT code", "energy_above_hull_meV_per_atom": 20, "magnetic_order": "none"}, "run_times": {"this_property": ["Our DFT code, r²SCAN single point with Bader charges (10 atoms, 484 k-points): 40 s on 4 vCPUs (AMD EPYC)."]}}